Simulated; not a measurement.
{"material": "amorphous As₃₂Ge₂₂Se₃₀Te₁₆", "family": "infrared chalcogenide glasses", "design": {"base": "As", "second": "Te", "second_percent": 16, "third": "Se", "third_percent": 30, "fourth": "Ge", "fourth_percent": 22}, "nominal_atomic_percent": {"As": 32.0, "Ge": 22.0, "Se": 30.0, "Te": 16.0}, "method": "One cell of this glass, which learned potentials quenched from the melt and DFT then relaxed. One cell's values scatter about the glass's. The melts were cooled under a load, which was chosen to bring six trial glasses near their measured densities. So fast a quench leaves more disorder than a real glass has, and the composition may really crystallise or unmix. VASP then calculated the cells in r²SCAN+rVV10 at one k-point, without spin. A cell counts as relaxed if no force is over 0.15 eV/Å. A learned potential proposes how the ions follow a strain or a field, and directions in which it slides are pinned. That can leave one cell's modulus a fifth too high. The moduli are Voigt's averages, an upper bound. Neighbours are counted within 0.4 Å of the sum of their covalent radii but not across four-membered rings, and their means are over the atoms. The mean bond length averages each kind of bond's median. The formation energy is from the elements' crystals and molecules, whose runs had their own cutoff and k-meshes, with no correction. The electrons' responses are plain r²SCAN's. The spectrum is of independent electrons on a finer mesh, with the empty bands raised by HSE06's shift. Tauc's line is fitted where α is 100,000 to 400,000 per cm. The index is at 1550 nm, from that spectrum alone. The index leaves out the defects' absorption, below the Tauc gap or under 0.25 eV in r²SCAN. A nearly gapless cell's index can be a fifth from the others'.", "check_against_measurements": {"summary": "Against measurements on chalcogenide films and glasses, this method's mean error, and its root-mean-square error in a change, were: density 3% low and 4% (32 cases, and 1 with no value); Young's modulus 14% low and 20% (32 cases); index 7% high and 11% (18 cases); dielectric constant κ 4% high and 24% (8 cases, and 2 with no value); Tauc gap 22% low and 29% (27 cases). Over amorphous materials of all sorts, they were 1% high and 2% for 50 bond lengths, and 1% high and 13% for 53 coordination numbers. Between like materials the Tauc gap did no better than predicting no change. There were too few cases to judge dielectric constant κ. No formation energy or thermal conductivity was compared.", "properties": {"density": {"bar": "met", "least_change_taken_as_resolved": "10%"}, "Young's modulus": {"bar": "missed, with an error in a change of 20%, against a bar of 13% and 44% for predicting no change", "least_change_taken_as_resolved": "22%"}, "refractive index": {"bar": "missed, with an error in a change of 11%, against a bar of 3.5% and 22% for predicting no change", "least_change_taken_as_resolved": "13%"}, "mean bond length": {"bar": "missed, with an error in a change of 2.7% among films, against a bar of 2% and 22% for predicting no change", "least_change_taken_as_resolved": "4%"}, "mean coordination number": {"bar": "missed, with an error in a change of 13% (15% among films), against a bar of 10% and 69% for predicting no change", "least_change_taken_as_resolved": "17%"}}, "failed": {"Tauc gap, between like materials": "an error in a change of 29%, against a bar of 9% and 24% for predicting no change"}}, "atoms_in_the_cell": {"As": 32, "Ge": 22, "Se": 30, "Te": 16}, "density_g_per_cm3": 4.794, "youngs_modulus_gpa": 24.431, "mean_coordination": 2.76, "mean_bond_length_angstrom": 2.491, "formation_energy_ev_per_atom": -0.022, "bulk_modulus_gpa": 19.322, "shear_modulus_gpa": 9.475, "failures": [], "structure_from_the_learned_potential": {"cubic_cell_side_angstrom": 14.306, "positions_angstrom": {"As": [[2.149, 12.727, 9.921], [11.053, 10.242, 14.021], [12.408, 10.883, 1.695], [4.78, 0.802, 9.826], [5.264, 13.262, 0.706], [1.842, 2.288, 4.667], [13.452, 13.028, 1.113], [5.376, 10.986, 5.609], [3.266, 14.066, 8.115], [9.326, 5.484, 2.804], [3.453, 5.94, 3.716], [0.966, 12.478, 6.831], [7.273, 0.746, 6.887], [4.079, 2.392, 13.414], [5.308, 4.793, 4.984], [9.167, 11.952, 11.035], [7.246, 6.614, 2.16], [4.717, 8.788, 9.977], [13.295, 8.031, 0.272], [8.329, 7.319, 0.024], [4.305, 1.174, 1.218], [6.444, 2.383, 12.689], [0.926, 7.681, 1.718], [10.764, 7.507, 2.561], [1.296, 12.636, 14.173], [13.164, 4.769, 2.346], [4.202, 4.663, 0.128], [14.153, 12.295, 9.062], [11.79, 6.146, 0.752], [13.362, 0.361, 9.346], [2.864, 4.09, 2.146], [9.341, 9.165, 1.286]], "Ge": [[11.843, 0.641, 11.288], [12.864, 2.299, 1.838], [13.448, 5.36, 5.132], [2.796, 6.002, 7.662], [0.974, 5.293, 1.167], [6.667, 8.858, 8.427], [11.882, 13.989, 13.725], [4.023, 2.849, 5.794], [8.29, 6.361, 10.886], [9.216, 3.389, 5.901], [13.459, 6.866, 9.034], [14.301, 7.057, 12.601], [10.29, 9.113, 9.41], [6.165, 7.985, 13.354], [12.373, 8.294, 6.458], [11.19, 1.077, 5.253], [2.063, 0.21, 1.336], [1.993, 10.085, 6.76], [2.446, 8.84, 0.166], [1.969, 1.83, 8.341], [6.306, 4.492, 1.385], [11.51, 11.631, 5.162]], "Se": [[0.499, 1.847, 0.465], [6.215, 3.246, 3.409], [0.96, 5.381, 9.172], [10.478, 9.58, 5.918], [9.946, 12.471, 13.803], [6.626, 13.9, 8.917], [9.149, 8.453, 11.573], [13.636, 9.126, 8.314], [0.392, 2.085, 6.615], [7.444, 3.08, 7.479], [0.811, 4.883, 13.126], [5.8, 8.661, 6.202], [9.156, 5.676, 5.205], [2.365, 11.003, 1.243], [3.246, 10.622, 4.646], [3.711, 3.54, 8.134], [7.702, 2.832, 0.386], [13.719, 7.744, 4.63], [9.212, 1.792, 4.118], [11.052, 13.437, 6.668], [6.038, 6.089, 11.847], [11.774, 6.191, 7.469], [13.137, 1.023, 3.863], [5.182, 0.75, 5.679], [10.961, 1.595, 0.597], [11.314, 11.139, 10.505], [12.423, 6.936, 11.154], [1.81, 5.253, 5.419], [11.272, 2.766, 6.927], [4.58, 8.011, 0.872]], "Te": [[6.951, 13.338, 2.701], [10.502, 12.248, 2.883], [2.285, 14.047, 3.909], [6.827, 14.059, 12.975], [5.623, 10.138, 12.012], [9.447, 0.232, 10.411], [3.871, 11.017, 8.705], [1.836, 8.789, 11.952], [14.039, 11.321, 4.805], [7.837, 6.532, 8.338], [6.897, 10.716, 3.466], [9.414, 4.158, 11.896], [4.275, 13.423, 11.779], [0.914, 1.7, 10.699], [12.0, 3.288, 11.145], [8.317, 10.88, 8.479]]}}, "structure_relaxed_by_dft": {"cubic_cell_side_angstrom": 14.28, "positions_angstrom": {"As": [[2.161, 12.549, 10.027], [11.141, 10.172, 13.931], [12.483, 10.905, 1.622], [4.734, 0.835, 10.0], [5.571, 13.363, 0.554], [1.884, 2.172, 4.615], [13.505, 13.028, 0.952], [5.317, 10.833, 5.554], [3.261, 13.989, 8.267], [9.249, 5.588, 2.854], [3.34, 5.938, 3.782], [1.038, 12.378, 6.793], [7.255, 0.693, 6.931], [4.225, 2.427, 13.404], [5.208, 4.842, 5.094], [9.075, 11.955, 10.992], [7.213, 6.836, 2.259], [4.687, 8.729, 9.999], [13.254, 7.991, 0.268], [8.286, 7.36, 0.059], [4.43, 1.182, 1.22], [6.628, 2.578, 12.76], [0.886, 7.708, 1.735], [10.755, 7.568, 2.602], [1.395, 12.624, 14.033], [13.103, 4.691, 2.351], [4.152, 4.744, 0.166], [14.115, 12.21, 8.914], [11.727, 6.12, 0.825], [13.246, 0.243, 9.143], [2.854, 4.063, 2.189], [9.389, 9.219, 1.251]], "Ge": [[11.766, 0.597, 11.12], [12.865, 2.234, 1.732], [13.305, 5.248, 5.102], [2.682, 5.951, 7.594], [0.957, 5.291, 1.232], [6.63, 8.746, 8.436], [11.892, 13.93, 13.546], [3.994, 2.806, 5.845], [8.269, 6.304, 10.989], [9.18, 3.411, 5.861], [13.392, 6.841, 9.012], [14.274, 6.991, 12.592], [10.23, 9.112, 9.361], [6.131, 8.091, 13.368], [12.304, 8.276, 6.417], [11.173, 1.108, 5.123], [2.174, 0.18, 1.275], [2.012, 9.975, 6.789], [2.439, 8.863, 0.18], [1.906, 1.744, 8.363], [6.237, 4.727, 1.458], [11.529, 11.61, 5.047]], "Se": [[0.58, 1.834, 0.438], [6.195, 3.401, 3.453], [0.883, 5.317, 9.137], [10.418, 9.619, 5.903], [9.961, 12.369, 13.693], [6.553, 13.869, 8.952], [9.057, 8.471, 11.544], [13.585, 9.087, 8.276], [0.405, 1.933, 6.544], [7.433, 3.049, 7.475], [0.758, 4.804, 13.177], [5.761, 8.512, 6.212], [9.063, 5.729, 5.261], [2.416, 11.032, 1.227], [3.216, 10.364, 4.577], [3.614, 3.502, 8.182], [7.778, 3.208, 0.52], [13.607, 7.646, 4.575], [9.197, 1.899, 4.012], [11.03, 13.438, 6.519], [5.993, 6.126, 11.944], [11.677, 6.192, 7.478], [13.123, 0.956, 3.752], [5.18, 0.746, 5.686], [10.949, 1.575, 0.486], [11.232, 11.183, 10.366], [12.388, 6.876, 11.146], [1.666, 5.08, 5.383], [11.248, 2.752, 6.848], [4.557, 8.03, 0.927]], "Te": [[6.951, 13.332, 2.836], [10.503, 12.21, 2.744], [2.3, 13.901, 3.833], [7.395, 0.089, 13.169], [5.467, 10.228, 11.997], [9.327, 0.273, 10.328], [3.929, 10.949, 8.681], [1.812, 8.746, 11.946], [14.029, 11.184, 4.714], [7.781, 6.401, 8.432], [6.975, 10.684, 3.501], [9.646, 4.296, 12.067], [4.111, 13.568, 11.93], [0.718, 1.564, 10.669], [12.111, 3.232, 11.023], [8.234, 10.81, 8.425]]}}, "run_times": ["melt and quench on a learned NEP in LAMMPS, and an anneal on PET-MAD-S 1.6, 6 runs (100 atoms): 700 to 2,111 s each on 4 vCPUs (AMD EPYC, Intel Xeon).", "r²SCAN+rVV10 relaxation in VASP, 6 runs (100 atoms): 373 to 1,325 s each on 16 vCPUs (AMD EPYC, Intel Xeon).", "r²SCAN response to a field in VASP, 4 runs (100 atoms): 2,409 to 3,172 s each on 16 vCPUs (AMD EPYC).", "r²SCAN+rVV10 force constants in VASP, 4 runs (100 atoms): 401 to 738 s each on 16 vCPUs (AMD EPYC, Intel Xeon).", "r²SCAN+rVV10 elastic constants in VASP, 5 runs (100 atoms): 657 to 1,302 s each on 16 vCPUs (AMD EPYC, Intel Xeon).", "HSE06 levels in VASP, 4 runs (100 atoms): 167 to 545 s each on 16 vCPUs (AMD EPYC, Intel Xeon).", "r²SCAN optical spectrum in VASP, 4 runs (100 atoms): 524 to 1,512 s each on 16 vCPUs (AMD EPYC).", "r²SCAN+rVV10 elastic constants in VASP, with no result: 1,259 s on 16 vCPUs (AMD EPYC)."]}